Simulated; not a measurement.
{"formula": "La3Fe2Ge7", "space_group": "Cmmm", "property": "magnetic ground state among collinear orders", "method": {"name": "r²SCAN", "program": "dft", "known_error": "On metals of V to Ni other than oxides and halides in our tests, it told rightly whether a magnet has a net moment or is an antiferromagnet in 82 of 96, made strong magnets' net moments 14% too large on average, and gave moments to 13 of 22 that have no magnetic order. Its competing phases and elements may have used any of our builds. Put on one zero, their energies agreed within 0.13 meV per atom in nine of ten, but about one magnetic run in fifty ended in another state."}, "notes": ["The moments are spins alone, and a site's is that within a sphere whose radius is about 0.4 of its atom's shortest bond.", "A label such as Ge4 counts that element's sites, in the structure's order.", "r²SCAN puts the magnetic metals Cr, Fe and Co too low in energy beside many of their compounds, so one that has been made can seem unstable, most of all where that element is among its competing phases.", "Plain r²SCAN's moments in the antiferromagnetic metals that we tested were about right where the measured ones are large, but 1 to 2 μB too high where those are about 2 μB or less. Plain r²SCAN also gives moments, small or large, to many metals that have no magnetic order."], "caution": "Some of these results are doubtful; see the notes after them.", "values": {"magnetic_order": "antiferromagnetic", "kind_of_order_is_decided_in_this_method": true, "net_moment_μB_per_formula_unit": 0.0, "site_moments_μB": {"Fe": [2.19, -2.19], "Ge4": [0.04, -0.04]}, "list_of_orders": [{"order": "the ground state's order (spins opposed in all of the Fe–Fe pairs at 4.36 Å, none at 4.40 Å, none at 6.58 Å and half at 6.72 Å)", "energy_meV_per_magnetic_atom": -32}, {"order": "spins opposed in none of the Fe–Fe pairs at 4.36 Å, all at 4.40 Å, all at 6.58 Å and none at 6.72 Å", "energy_meV_per_magnetic_atom": -7.2}, {"order": "spins opposed in none of the Fe–Fe pairs at 4.36 Å, all at 4.40 Å, all at 6.58 Å and all at 6.72 Å", "energy_meV_per_magnetic_atom": -6.0}, {"order": "spins opposed in all of the Fe–Fe pairs at 4.36 Å, none at 4.40 Å, all at 6.58 Å and half at 6.72 Å", "energy_meV_per_magnetic_atom": -4.5}, {"order": "parallel spins", "energy_meV_per_magnetic_atom": 0}]}, "structure": {"cell": {"a": 4.342, "b": 25.861, "c": 4.418}, "sites": [["La", "2a", 0, 0, 0], ["La", "4j", 0, 0.3162, 0.5], ["Fe", "4i", 0, 0.1273, 0], ["Ge", "2c", 0.5, 0, 0.5], ["Ge", "4i", 0, 0.2202, 0], ["Ge", "4i", 0, 0.4112, 0], ["Ge", "4j", 0, 0.0893, 0.5]], "relaxed_in": "r²SCAN", "starting_structure": "a calculated one from the Alexandria database"}, "ground_state": {"method": "r²SCAN", "program": "dft", "energy_above_hull_meV_per_atom": 62}, "notes_on_the_results": {"notes": ["By their coarse meshes of k-points, the list's energies can be several meV off.", "Spins are opposed in all of the Fe–Fe pairs at 4.34 Å and in none at 4.42 Å. The spins form (110) layers 1.1 to 3.2 Å apart, two up and two down.", "This is the lowest state found from 18 collinear starts. The list's distances and energies, per Fe, are from rougher runs with fewer k-points, on the structure relaxed from parallel spins. With the two compared states relaxed and with the full k-points, this state lies 43 meV per Fe below parallel spins. The list leaves out further states, from +1.3 up.", "By our own fit to the orders' energies, the couplings compete. So a non-collinear order, which this search leaves out, may be lower."]}}